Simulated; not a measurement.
{"formula": "LaAuO3", "space_group": "P2_1/m", "property": "refractive index and optical absorption", "method": {"name": "r²SCAN by independent particles, moved to HSE06's gap, without excitons, local fields, phonons or spin–orbit coupling", "program": "dft", "known_error": "In our tests on 54 crystals with direct gaps over 1.2 eV, it missed the refractive index measured below the gap by 3% on average, while Abbe numbers were about a quarter too high, and absorption near the edge was often only half the measured."}, "notes": ["If p, d or f levels of Au form a band edge, spin–orbit coupling mixes them, which can brighten a weak or forbidden transition, though not one that parity forbids, and can shrink the spread between polarisations. r²SCAN misplaces the f levels of La, so the transitions from or to them are unreliable.", "If this gap lies between the filled and the empty d levels of Au, excitations within that shell can absorb light far below it.", "The onsets share the error of HSE06's gap. In our one test on a compound with trivalent Cu, Ag or Au, the mixed-valent AgO, HSE06's gap was a few tenths of an eV narrower than the measured one, though it often overstates other metals' gaps between d levels.", "Coordinates of k are in the reciprocal axes of the conventional cell.", "The remaining notes are on the crystal's structure and ground state.", "In our tests on compounds of Rh, Ir, Pd, Pt or Au with oxygen or a halogen, the gap in r²SCAN was typically 30 to 50% narrower than HSE06's, which may itself be too wide."], "caution": "The crystal's structure or ground state is in some doubt; see the notes after the results.", "values": {"refractive_index_at_long_wavelengths": 2.18, "electronic_permittivity": 4.74, "refractive_index_at_589_nm": 2.25, "refractive_index_at_589_nm_by_polarisation": {"at 9° from a": 2.09, "nearly perpendicular to the ab plane": 2.31, "along b": 2.35}, "birefringence_at_long_wavelengths": 0.221, "birefringence_at_589_nm": 0.26, "abbe_number": 21, "onset_of_direct_absorption_at_1_per_μm_eV": 3.67, "onset_above_band_gap_eV": 0.33, "onset_of_direct_absorption_at_10_per_μm_eV": 4.31, "direct_absorption_at_589_nm_per_μm": 0, "efficiency_of_an_ideal_solar_cell_0.5_μm_thick_by_direct_absorption_percent": 0.8}, "structure": {"cell": {"a": 3.97, "b": 6.596, "c": 6.485, "beta": 111.81}, "sites": [["La", "2e", 0.2997, 0.25, 0.5899], ["Au", "2a", 0, 0, 0], ["O", "2e", 0.709, 0.25, -0.0037], ["O", "4f", 0.1437, 0.5271, 0.3287]], "relaxed_in": "r²SCAN", "starting_structure": "a calculated one from the Alexandria database"}, "ground_state": {"method": "r²SCAN", "program": "dft", "energy_above_hull_meV_per_atom": 26, "magnetic_order": "none"}, "notes_on_the_results": {"notes": ["Every transition is moved up by 1.31 eV, which makes the least direct gap 3.49 eV, as in HSE06. The band gap in HSE06 is 3.34 eV, and without phonons nothing is absorbed between the two.", "The transition across r²SCAN's least direct gap, at a point near k = (0.19, 0, −0.16), is weak: its Kane energy 2|p|²/m is 0.04 eV, as a mean over polarisations. The first transition at that point whose mean Kane energy is 1 eV or more lies 2.86 eV higher.", "Some polarisation reaches 1 per μm at 3.53 eV, and at 4.00 eV all of them do, a spread of 0.47 eV. The first polarisation lies at 8° from c and the last along a, 76° apart.", "Up to 10 eV, the mean ε₂, smoothed by 0.1 eV, has peaks of 7.5 at 4.9 eV and 7.6 at 7.0 eV.", "In hindsight, the test on AgO probably shows no error of HSE06's.", "The remaining notes are on the crystal's structure and ground state.", "The crystal's relaxation moved far from the starting structure.", "The crystal lies 26 meV per atom above another structure of this formula, a measured one (COD 1510212) in space group Pbcm."]}, "run_times": {"this_property": ["HSE06 single point with band energies (10 atoms, 60 k-points, bands at 9 k-points): 18 s on 16 vCPUs (AMD EPYC).", "r²SCAN single point with independent-particle optics (10 atoms, 120 k-points, 60-point k-mesh for the optics, 106 bands, k·p interpolation between the k-points): 54 s on 4 vCPUs (AMD EPYC).", "r²SCAN single point with independent-particle optics (10 atoms, 120 k-points, 1 k-point for the optics, 40 empty bands): 18 s on 4 vCPUs (AMD EPYC).", "Together these used 9.6 vCPU-minutes."]}}